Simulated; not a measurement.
{"property": "capture of carriers at a defect's level", "host": "orthorhombic Si₂N₂O", "formula": "Si2N2O", "space_group": "Cmc2_1", "defect": "Fe on a site of Si", "symbol": "Fe_Si", "level": "(-1/-2)", "series": ["Capture at the levels of Fe_Si in orthorhombic Si₂N₂O", "Capture at the (-1/-2) level of Fe_Si in orthorhombic Si₂N₂O, alone and with a neighbouring defect", "Capture at the (-1/-2) level of defects on a site of Si in orthorhombic Si₂N₂O", "Capture at the (-1/-2) level of Fe on a cation's site, in several hosts"], "method": "Every value is calculated by DFT, and not measured, in our plane-wave PAW DFT code. Each is under its method's name: the screened hybrid HSE06; DD-r²SCAN, which is r²SCAN with a share of 1/ε∞ = 0.311 of unscreened exact exchange; the middle-range hybrid HISS; or plain r²SCAN, whose gap is too narrow. The cell has 160 sites, on r²SCAN's lattice, with one mean-value k-point and smooth cutoffs centred on 510 eV (HSE06 and HISS) and 540 eV (DD-r²SCAN and r²SCAN). Each charge's start came from a search of many sites, shapes and spins in r²SCAN and HSE06. HSE06 relaxed those starts. To find two states that a downhill path joins, one charge's structure is then given the other charge and relaxed. Each method relaxed both states at those spins, and followed each along the line through the minima, with closed shells kept unpolarised. Lower electronic states were searched for at both minima's structures, and not at the other points. The points take a looser SCF tolerance than the default, which moved a test's energy by under 0.2 meV. Where the carrier leaves its orbital on the defect, the difference of the two curves is extended as a straight line. Levels have Kumagai and Oba's correction (Phys. Rev. B 89, 195205), and count from that method's own band edges. The ions beyond the cell are added, as a second vibration that a point charge displaces, to the relaxation energies, Huang–Rhys factors, light, barriers and cross-sections. Cross-sections follow Alkauskas, Yan and Van de Walle (Phys. Rev. B 90, 075202), on each method's anharmonic curves. All take HSE06's electron–phonon coupling with the bands within 26 meV of the edge, uncorrected for the cell's charge, and a point charge's Sommerfeld factor at HSE06's harmonic mean mass. That analysis is by our own code. There is no spin–orbit coupling, dispersion term, vibrational entropy or narrowing of the gap by vibrations.", "lab_check": {"result": "This kind missed most of the marks that were set before it was compared with measurements. Only its levels passed. The figures are HSE06's, mostly for Si, Ge and GaN, and no gate oxide or silicon nitride was checked.", "levels": "Passed in HSE06 and DD-r²SCAN, and missed in the other two. 55 of 57 were found, and missed by 0.13 eV on average (10% of the gap), and by up to 0.67. DD-r²SCAN's missed by 0.13, HISS's by 0.18 and r²SCAN's by 0.28. Differences within a host missed by 0.14 eV, which is 90% of their mean size, though those over 0.2 eV had the right sign in 93% of pairs. The only three in oxides (Ga₂O₃ and ZnO) were all about 0.4 eV too shallow (34 to 71% of their depth). HSE06's gaps of GaN and AlN are 8% too narrow, and the other hybrids' 5 to 16% too wide. Oxides' gaps may be further off.", "relaxation_energies": "Missed. 20 were too large by 0.17 eV on average (53% of the measured mean), as an offset and not a factor, and the other hybrids' were larger still. In GaN about 0.07 eV of that comes from how the measured ones are defined. Changes within a host were good to 28%, and those over 0.1 eV had the right sign in 96% of pairs. Ten phonon energies were 37% too low, largely as they leave out the ions beyond the cell.", "light": "Missed. All 16 energies were too low, by 0.45 eV on average (17%; DD-r²SCAN's missed by 12% and HISS's by 11%) and by up to 1.3 in ZnO, though changes over 0.2 eV within a host all had the right sign. Ten widths in GaN were within 11% on average, but their order was unreliable.", "cross_sections": "Missed badly. 30 of 44 got a value. The 16 that release under three times their relaxation energy were off by a median factor of 10, and by up to 10⁵. The other 14 were off by a median factor of about 6,000, and by up to 10¹⁰ or more, nearly all too low, as were all 7 at attractive centres.", "barriers": "Missed. The cross-sections' own had a value for only 11, which missed by 0.02 eV on average, or as much as their size. Of the 16 classical barriers on the curves, 8 were under 0.1 eV, and the rest were 0.12 to 2.3 eV. So a high barrier or a small cross-section here doesn't show that the real capture is slow."}, "known_error": "A random sample, of 69 levels of 25 defects, was repeated in HSE06 in a cell about twice as large, at one k-point. In gaps over 2 eV the levels moved by 0.3% of the gap on average, the relaxation energies by 1.5% of their mean and the barriers by 5% of theirs. In narrower gaps those were 1.3%, 7% and 27%, the last mostly in a few cases. Cross-sections typically moved under twofold, but at worst by over 10⁵ (in Ge). By the later, fuller set of those repeats, about one in nine distances between the minima, and one in seven Huang–Rhys factors, moved by 10% or more. Searching 26 crossings in all coordinates changed their barriers by about 20% of their mean, and lowered 5 by over 0.1 eV. In a small cell, VASP's HSE06 repeated 172 sums of the two relaxation energies to 0.3% of their mean in the wider gaps, and to 0.5% in the narrower. In one more it ended in another electronic state, and was 55% higher. A barrier that rests on an extended curve is rough. Searching 47 defects again, with three times the random moves, found a state that was over 0.1 eV lower at 5 of their 154 stable charges (3%), all in oxides.", "definitions": "Q is the mass-weighted distance along the straight line from the higher charge's minimum (x = 0) to the lower's (x = 1). A charge's relaxation energy is its energy at the other's structure above its own minimum. Its phonon energy is from the cell's curvature along Q about that minimum, and its Huang–Rhys factor counts the phonons in its relaxation. A barrier on the curves is the least classical energy at which the two states meet, with the carrier at its band's edge. Tunnelling or a crossing off the line can make a real activation energy far lower, and a repulsive centre's field adds to it. Marcus's is (released − λ)²/4λ, for the mean relaxation energy λ, where the two are within twofold. A capture is inverted if it releases more than the final charge's relaxation energy. Light's energies are vertical ones, between the level and that band's edge. They're given where they lie in the gap and both charges keep the carrier on the defect, and don't show that it glows. A width is at half height, for a Gaussian. It takes one vibration along the line for all those in the cell, and so is narrower than they would give wherever soft and stiff ones both take part. A cross-section is for direct capture by many phonons alone, into one final structure, and is the coefficient over √(3kT/m), with the density-of-states mass. It leaves out capture through excited or hydrogen-like states, other vibrations, Auger capture and light, so a real one can be far larger. The carrier is taken to be in its band, though many oxides trap holes by themselves. A host's atom between the sites, with an empty site beside it, has sometimes just swung aside by about 1 Å, with its bonds whole. A small v is a vacancy.", "band_gap_eV": {"HSE06": 6.6, "DD-r²SCAN": 8.05, "HISS": 7.43, "r²SCAN": 5.63}, "level_above_valence_band_eV": {"HSE06": 4.65, "DD-r²SCAN": 5.64, "HISS": 4.93, "r²SCAN": 4.27}, "distance_between_the_minima_u½Å": {"HSE06": 1.46, "DD-r²SCAN": 1.48, "HISS": 1.46, "r²SCAN": 1.43}, "longest_move_of_an_atom_Å": {"HSE06": 0.19, "DD-r²SCAN": 0.19, "HISS": 0.19, "r²SCAN": 0.19}, "part_of_each_relaxation_energy_from_ions_beyond_the_cell_eV": 0.24, "states": [{"charge": -1, "net_spin_μB": 5, "structure_in_HSE06": "One Fe lies on a 4-fold site of Si, with 1 O at 1.82 Å and 3 N at 1.89 to 1.91 Å.", "relaxation_energy_eV": {"HSE06": 0.79, "DD-r²SCAN": 0.85, "HISS": 0.85, "r²SCAN": 0.73}, "phonon_energy_meV": {"HSE06": 47, "DD-r²SCAN": 49, "HISS": 50, "r²SCAN": 45}, "Huang_Rhys_factor": {"HSE06": 13.0, "DD-r²SCAN": 14.0, "HISS": 14.0, "r²SCAN": 13.0}}, {"charge": -2, "net_spin_μB": 4, "structure_in_HSE06": "One Fe lies on a 4-fold site of Si, with 1 O at 1.88 Å and 3 N at 1.98 Å.", "relaxation_energy_eV": {"HSE06": 0.76, "DD-r²SCAN": 0.81, "HISS": 0.82, "r²SCAN": 0.7}, "phonon_energy_meV": {"HSE06": 44, "DD-r²SCAN": 46, "HISS": 47, "r²SCAN": 43}, "Huang_Rhys_factor": {"HSE06": 13.0, "DD-r²SCAN": 14.0, "HISS": 14.0, "r²SCAN": 12.0}}], "electron_capture": {"reaction": "Fe_Si(-1) + e⁻ → Fe_Si(-2)", "centre": "repulsive", "energy_released_eV": {"HSE06": 1.95, "DD-r²SCAN": 2.41, "HISS": 2.5, "r²SCAN": 1.36}, "Marcus's_barrier_eV": {"HSE06": 0.45, "DD-r²SCAN": 0.75, "HISS": 0.83, "r²SCAN": 0.14}, "emitted_light_eV": {"HSE06": 1.19, "DD-r²SCAN": 1.6, "HISS": 1.68, "r²SCAN": 0.66}, "its_width_at_0_K_eV": {"HSE06": 0.55, "DD-r²SCAN": 0.56, "HISS": 0.57}, "absorbed_light_that_frees_the_carrier_eV": {"HSE06": 2.74, "DD-r²SCAN": 3.26, "HISS": 3.35, "r²SCAN": 2.09}, "direct_multiphonon_cross_section_at_300_K_cm²": {"HSE06": "under 1e-24", "DD-r²SCAN": "under 1e-24", "HISS": "under 1e-24", "r²SCAN": 1.1e-24}, "in_HSE06": {"coupling_eV_per_u½Å": 0.0001, "coupling_taken_at": "Fe_Si(-2)", "Sommerfeld_factor_at_300_K": 0.00042}}, "hole_capture": {"reaction": "Fe_Si(-2) + h⁺ → Fe_Si(-1)", "centre": "attractive", "energy_released_eV": {"HSE06": 4.65, "DD-r²SCAN": 5.64, "HISS": 4.93, "r²SCAN": 4.27}, "barrier_on_the_curves_eV": {"HSE06": "over 2.5", "DD-r²SCAN": "over 2.5", "HISS": "over 2.5", "r²SCAN": "over 2.5"}, "Marcus's_barrier_eV": {"HSE06": "over 2.5", "DD-r²SCAN": "over 2.5", "HISS": "over 2.5", "r²SCAN": "over 2.5"}, "emitted_light_eV": {"HSE06": 3.86, "DD-r²SCAN": 4.79, "HISS": 4.08, "r²SCAN": 3.54}, "its_width_at_0_K_eV": {"HSE06": 0.56, "DD-r²SCAN": 0.58, "HISS": 0.58, "r²SCAN": 0.54}, "absorbed_light_that_frees_the_carrier_eV": {"HSE06": 5.41, "DD-r²SCAN": 6.45, "HISS": 5.75, "r²SCAN": 4.97}, "doubts_on_the_cross_section": "In HSE06 the capture releases over three times its relaxation energy, where one vibration gives far too little, and other routes usually take over. An attractive centre often captures much faster through its hydrogen-like states.", "direct_multiphonon_cross_section_at_300_K_cm²": {"HSE06": "under 1e-24", "DD-r²SCAN": "under 1e-24", "HISS": "under 1e-24", "r²SCAN": "under 1e-24"}, "in_HSE06": {"coupling_eV_per_u½Å": 0.015, "coupling_taken_at": "Fe_Si(-1)", "Sommerfeld_factor_at_300_K": 82.0}}, "agreement_between_methods": {"the_level_lies": {"in the gap's upper half": "HSE06, DD-r²SCAN, HISS and r²SCAN"}, "the_lower_barrier_on_the_curves_is": {"the electron's": "HSE06, DD-r²SCAN, HISS and r²SCAN"}, "the_electron's_capture_is": {"inverted": "HSE06, DD-r²SCAN, HISS and r²SCAN"}, "the_hole's_capture_is": {"inverted": "HSE06, DD-r²SCAN, HISS and r²SCAN"}, "range_of_λ_among_the_hybrids_as_percent_of_its_mean": 8}, "atoms_in_HSE06": {"orbital_that_takes_the_carrier": "By Löwdin's projections at x = 0.5 and one k-point, which can make like atoms differ, it has 90% on Fe1 (mostly d), and 0% on the half of the atoms that is furthest from the defect.", "bonds_and_near_distances_that_change_most_Å_from_-1_to_-2": ["N1–Fe1 1.892 → 1.985", "N2–Fe1 1.903 → 1.984", "N3–Fe1 1.911 → 1.985", "O1–Fe1 1.821 → 1.877", "Si1–N1 1.678 → 1.644", "Si2–N3 1.676 → 1.644"], "columns": "atom | place at x = 0, in Å from the defect's middle | move to x = 1, in Å | moments at x = 0 and 1, in μB | Bader charges likewise", "nearest_atoms": ["Fe1 | 0.00 0.00 0.00 | 0.07 0.04 0.03 | 4.08 3.54 | 1.75 1.34", "O1 | 1.72 0.46 0.39 | 0.09 0.17 0.02 | 0.18 0.10 | -1.52 -1.57", "N1 | -0.41 -0.21 -1.83 | 0.05 0.01 -0.06 | 0.16 0.06 | -2.20 -2.29", "N2 | -1.16 1.27 0.81 | -0.10 0.01 0.01 | 0.15 0.07 | -2.21 -2.29", "N3 | -0.41 -1.69 0.80 | -0.01 -0.04 0.01 | 0.16 0.07 | -2.20 -2.29", "Si1 | -0.06 -1.73 -2.46 | 0.01 0.01 0.01 | 0.03 0.01 | 3.24 3.23", "Si2 | -1.34 -2.84 0.01 | 0.01 0.00 0.00 | 0.02 0.01 | 3.23 3.23", "N4 | 4.22 1.16 0.75 | 0.10 -0.01 -0.01 | 0.01 0.00 | -2.39 -2.39"]}, "curves_in_HSE06": {"columns": "x | Q in u½Å | the cell's energy in eV above its own minimum, of Fe_Si(-1) | of Fe_Si(-2). Brackets mark a point that the curve leaves out, as one charge's electrons are changing their state there or before it, and a dash one that wasn't obtained.", "points": ["-2.08 | -3.05 | 2.605 | 5.059", "-1.54 | -2.25 | 1.405 | 3.414", "-1.02 | -1.49 | 0.606 | 2.140", "-0.50 | -0.73 | 0.144 | 1.174", "0.00 | 0.00 | 0.000 | 0.516", "0.25 | 0.37 | 0.035 | 0.289", "0.50 | 0.73 | 0.139 | 0.128", "0.75 | 1.10 | 0.310 | 0.032", "1.00 | 1.46 | 0.547 | 0.000", "1.52 | 2.23 | 1.247 | 0.137", "2.10 | 3.07 | 2.311 | 0.595", "2.69 | 3.94 | 3.719 | 1.395", "3.33 | 4.87 | 5.530 | 2.594"]}, "host_crystal": {"primitive_cell_Å": ["0.0000 0.0000 4.8559", "4.4423 2.7505 0.0000", "-4.4423 2.7505 0.0000"], "supercell_matrix": [[-2, 2, 1], [-2, -2, -1], [0, -2, 1]], "nearest_image_Å": 13.5, "means_over_directions_in_r²SCAN": {"optical_permittivity": 3.21, "static_permittivity": 5.98, "mean_longitudinal_optical_phonon_meV": 130}, "masses_of_one_band_and_valley_in_HSE06": {"electron": {"density_of_states": 0.46, "harmonic_mean": 0.46}, "hole": {"density_of_states": 2.3, "harmonic_mean": 2.3}}}, "run_times": ["HSE06 relaxation and search for lower electronic states in our DFT code, 3 runs (160 atoms): 23 to 54 s each on one H100.", "HSE06 in our DFT code: both charges' relaxations, the points of both curves, and the searches for lower electronic states (160 atoms): 246 s on one H100.", "HSE06 relaxation of the perfect supercell, and band edges in the primitive cell, in our DFT code (160 atoms): 15 s on one H200.", "HSE06 electron–phonon couplings with the band edges in our DFT code (160 atoms): 171 s on one H100.", "DD-r²SCAN in our DFT code: both charges' relaxations, the points of both curves, and the searches for lower electronic states (160 atoms): 327 s on one H100.", "DD-r²SCAN relaxation of the perfect supercell, and band edges in the primitive cell, in our DFT code (160 atoms): 26 s on one H200.", "HISS in our DFT code: both charges' relaxations, the points of both curves, and the searches for lower electronic states (160 atoms): 290 s on one H100.", "HISS relaxation of the perfect supercell, and band edges in the primitive cell, in our DFT code (160 atoms): 36 s on one H200.", "r²SCAN in our DFT code: both charges' relaxations, the points of both curves, and the searches for lower electronic states (160 atoms): 1,063 s on 32 vCPUs (AMD EPYC 9755).", "r²SCAN relaxation of the perfect supercell, and band edges in the primitive cell, in our DFT code (160 atoms): 18 s on 32 vCPUs (AMD EPYC)."]}